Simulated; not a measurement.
{"series": "The hops that limit the travel of guests with a vacancy of Ti in hcp Ti", "what_changes": "the guest", "about": "These values are gathered from the members' own records, and the series may have further members that aren't given here. A pair of members is compared in the methods that have both. The methods disagree on it if two put it in opposite orders, each by more than any stated margin, and it's otherwise too close to tell if one is within that margin. Signs are counted likewise. A percentage is null where the mean size is within the margin. Agreement between methods doesn't show that they're right.", "quantities": [{"quantity": "the migration volume, in Å³", "methods_and_checks": ["Plane-wave PAW DFT, from supercells' stresses, with each method on its own lattice. This kind missed its check against measurements. The main methods missed five measured migration volumes, all small and four of them in metals, by 93% of their mean size on average, and one in its sign. PBEsol came within 15% on average of ten activation volumes of diffusion in Cu, Ag, Au and Al, but those are mostly the vacancy's formation. Five interstitials' anisotropies at rest in bcc metals came within 4% on average, though four were measured only as one range. No compound or saddle's anisotropy was checked. The k-mesh suits the barrier and the migration volume, in which its error mostly cancels, but is coarse for each state's own relaxation volume and dipole. "], "members": [{"member": "Ag on a site of Ti paired with a vacancy of Ti", "note": "The atom that moves most is Ag.", "PBEsol": 0.7, "r²SCAN": 0.4, "RPBE": 1.4}, {"member": "Al on a site of Ti paired with a vacancy of Ti", "note": "The atom that moves most is Al.", "PBEsol": 1.1, "r²SCAN": 1.2, "RPBE": 1.7}, {"member": "Au on a site of Ti paired with a vacancy of Ti", "note": "The atom that moves most is Au.", "PBEsol": 0.9, "r²SCAN": 0.4, "RPBE": 1.9}, {"member": "Cr on a site of Ti paired with a vacancy of Ti", "note": "The atom that moves most is Cr.", "PBEsol": 1.0}, {"member": "Cu on a site of Ti paired with a vacancy of Ti", "note": "The atom that moves most is Cu.", "PBEsol": 2.3, "r²SCAN": 0.9, "RPBE": 2.6}, {"member": "Ga on a site of Ti paired with a vacancy of Ti", "note": "The atom that moves most is Ga.", "PBEsol": 2.1, "r²SCAN": 1.4, "RPBE": 2.6}, {"member": "Ge on a site of Ti paired with a vacancy of Ti", "note": "The atom that moves most is Ge.", "PBEsol": 2.8, "r²SCAN": 2.3, "RPBE": 3.4}, {"member": "In on a site of Ti paired with a vacancy of Ti", "note": "The atom that moves most is Ti.", "PBEsol": -2.0, "r²SCAN": -1.3, "RPBE": -1.8}, {"member": "Mg on a site of Ti paired with a vacancy of Ti", "note": "The atom that moves most is Ti.", "PBEsol": -1.9, "r²SCAN": -0.8, "RPBE": -1.5}, {"member": "Mn on a site of Ti paired with a vacancy of Ti", "note": "The atom that moves most is Mn.", "PBEsol": -1.5}, {"member": "Mo on a site of Ti paired with a vacancy of Ti", "note": "The atom that moves most is Mo.", "PBEsol": -1.5, "r²SCAN": -1.7, "RPBE": -1.6}, {"member": "Nb on a site of Ti paired with a vacancy of Ti", "note": "The atom that moves most is Ti.", "PBEsol": -1.6, "r²SCAN": -0.8, "RPBE": -1.2}, {"member": "Ni on a site of Ti paired with a vacancy of Ti", "note": "The atom that moves most is Ni.", "PBEsol": 2.8, "r²SCAN": 1.1, "RPBE": 3.1}, {"member": "Pd on a site of Ti paired with a vacancy of Ti", "note": "The atom that moves most is Pd.", "PBEsol": 1.2, "r²SCAN": -0.1, "RPBE": 1.9}, {"member": "Pt on a site of Ti paired with a vacancy of Ti", "note": "The atom that moves most is Pt.", "PBEsol": 0.7, "r²SCAN": -0.1, "RPBE": 2.0}, {"member": "Re on a site of Ti paired with a vacancy of Ti", "note": "The atom that moves most is Re.", "PBEsol": -0.7, "r²SCAN": -0.8, "RPBE": -0.7}, {"member": "Ru on a site of Ti paired with a vacancy of Ti", "note": "The atom that moves most is Ru.", "PBEsol": 0.2, "r²SCAN": 0.0, "RPBE": 0.0}, {"member": "Si on a site of Ti paired with a vacancy of Ti", "note": "The atom that moves most is Si.", "PBEsol": 3.1, "r²SCAN": 2.6, "RPBE": 3.7}, {"member": "Sn on a site of Ti paired with a vacancy of Ti", "note": "The atom that moves most is Ti.", "PBEsol": -1.9, "r²SCAN": -0.5, "RPBE": -1.4}, {"member": "Ta on a site of Ti paired with a vacancy of Ti", "note": "The atom that moves most is Ta.", "PBEsol": -3.0, "r²SCAN": -2.9, "RPBE": -2.5}, {"member": "W on a site of Ti paired with a vacancy of Ti", "note": "The atom that moves most is W.", "PBEsol": -1.9, "r²SCAN": -2.0, "RPBE": -1.5}, {"member": "Zn on a site of Ti paired with a vacancy of Ti", "note": "The atom that moves most is Zn.", "PBEsol": 1.9, "r²SCAN": 0.9, "RPBE": 2.3}, {"member": "Zr on a site of Ti paired with a vacancy of Ti", "note": "The atom that moves most is Ti.", "PBEsol": -1.0, "r²SCAN": 0.3, "RPBE": -0.2}, {"member": "a vacancy of Ti", "note": "The hop is a nearest neighbour's into the vacancy, and no other path was searched.", "PBEsol": -1.8, "r²SCAN": -0.2, "RPBE": -1.5}], "agreement": {"margin": 0.7, "all methods": {"on_each_member's_sign": {"agree": 13, "disagree": 0, "too_close_to_tell": 9}, "on_each_pair's_order": {"agree": 136, "disagree": 0, "too_close_to_tell": 95}}, "r²SCAN against PBEsol": {"on_each_member's_sign": {"agree": 13, "disagree": 0, "too_close_to_tell": 9}, "on_each_pair's_order": {"agree": 144, "disagree": 0, "too_close_to_tell": 87}, "mean_difference": -0.1, "mean_absolute_difference_as_percent_of_the_mean_size": 44.2, "mean_absolute_difference_in_changes_between_members_as_percent_of_their_mean_size": 48.1}, "RPBE against PBEsol": {"on_each_member's_sign": {"agree": 17, "disagree": 0, "too_close_to_tell": 5}, "on_each_pair's_order": {"agree": 169, "disagree": 0, "too_close_to_tell": 62}, "mean_difference": 0.464, "mean_absolute_difference_as_percent_of_the_mean_size": 29.1, "mean_absolute_difference_in_changes_between_members_as_percent_of_their_mean_size": 17.0}}}]}